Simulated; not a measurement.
{"formula": "Ca3SnO", "space_group": "Pm-3m", "property": "point defect", "of": {"defect": "F on O's site"}, "method": {"name": "HSE06 supercell at one k-point, with the atoms held where r²SCAN left them after a search in PBEsol, and corrected for its size", "program": "VASP 6.6.1, with our DFT code for the band gap and the permittivities, and pydefect 0.10.1 for the correction", "known_error": "Twenty donors' levels were 0.13 eV from measured ones on average, but the eight deeper than 0.1 eV were 0.3 off and the worst 1.2."}, "notes": ["A shallow level's depth isn't the hybrid's own, since the model takes its mass and permittivity from the study in r²SCAN.", "The values leave out spin–orbit coupling.", "The remaining notes are on the crystal's structure and ground state.", "With spin–orbit coupling a gap in r²SCAN is usually too narrow, so it needn't be nearer the real one than the gap without."], "caution": "Some of these results are doubtful; see the notes after them.", "values": {"host_band_gap_eV": 0.37, "stable_charges": [1, 0], "transition_levels": [{"charges": "+1/0", "above_valence_band_eV": 0.37, "below_conduction_band_eV": 0.0, "kind": "shallow donor"}]}, "structure": {"cell": {"a": 4.817}, "sites": [["Ca", "3c", 0, 0.5, 0.5], ["Sn", "1a", 0, 0, 0], ["O", "1b", 0.5, 0.5, 0.5]], "relaxed_in": "r²SCAN", "starting_structure": "a measured one from the Crystallography Open Database"}, "ground_state": {"method": "r²SCAN", "program": "our DFT code", "energy_above_hull_meV_per_atom": 0, "magnetic_order": "none"}, "notes_on_the_results": {"notes": ["Charges from +1 to −1 were calculated, in a supercell of 50 atoms whose images lie 10.8 Å apart. There, at one mean-value k-point, away from Γ, VASP relaxed seven defect structures with PBEsol, and then, with r²SCAN, the best at each charge that the defect held. A relaxation stops, often at its first step in the second functional, once it is predicted to gain under 4 meV more in the first or 8 meV in the second, and that gain is counted. One that runs out of steps may have up to 50 meV left. The size correction (after Kumagai and Oba) uses a static permittivity of 26, from our DFT code's perturbation theory with r²SCAN. That functional gives this crystal a direct gap of only 0.14 eV, so the permittivity is a rough one, from a coarse k-mesh that avoids the points of high symmetry.", "VASP then ran HSE06 on two of the defect's structures and on the perfect cell, with the atoms held. Those are the states that were stable in r²SCAN or might become so, and the hybrid hasn't tested any other charge. The valence-band top is the perfect cell's highest level, moved by r²SCAN's step from its k-point to the true top, and the gap of 0.4 eV is HSE06's by our DFT code.", "As the Fermi level rises through the gap, the defect's charge goes from +1 to 0. (+1/0) is shallow: no deeper state of its electron was found, and a hydrogen-like model with a calculated band mass of 0.14 free-electron masses binds it by under 0.01 eV. No negative state was found to be stable in the gap.", "Counting from the valence-band top, the study from r²SCAN's energies, in the same gap, has (+1/0) shallow, under 0.01 eV from the conduction-band bottom by a hydrogen-like model.", "At a charge of +1, it has 6 Ca at 2.48 to 2.51 Å, where O had 6 Ca at 2.41 Å.", "In HSE06 some of the charge is in a band at a charge of 0, so that state is left out.", "At a charge of −1 the extra electrons spread widely from each of the search's usual starting structures that settled in PBEsol, whose conduction band lies too low. So three distorted starting structures were relaxed again at a k-point where that band lies 0.33 eV higher. None gave a settled structure with those electrons localised in the gap. A DX centre isn't ruled out.", "These further numbers aren't settled. A state at a charge of 0 isn't counted, since some of the charge is in a band. If it is counted, then by HSE06's own states, at +1 and 0, (+1/0) lies 0.52 eV inside the conduction band. The energy of so spread an electron depends on the cell. At its one k-point, the perfect crystal's lowest empty level lies 0.73 eV above the conduction-band bottom, and the electron gains up to 0.12 eV by exchange with itself.", "With so narrow a gap in r²SCAN the bands are far from parabolic, so the band mass is rough, and so is a shallow level's depth. Only the nearest neighbours are listed, so longer bonds may be left out.", "The remaining notes are on the crystal's structure and ground state.", "In r²SCAN, a gap as narrow as this crystal's is often half the real one, or less."]}, "run_times": {"this_property": ["Our DFT code, HSE06 single point (5 atoms, 128 k-points): 9 s on 16 vCPUs (AMD EPYC).", "Our DFT code, HSE06 single point with band energies, 4 runs (5 atoms, 128 k-points, bands at 2 k-points): 16 to 19 s each on 16 vCPUs (AMD EPYC), summing to 69 s.", "Our DFT code, r²SCAN single point with band energies (5 atoms, 256 k-points, bands at 4 k-points): 5 s on 4 vCPUs (AMD EPYC).", "Our DFT code, r²SCAN DFPT permittivity and Born charges with their ground state (5 atoms, 5×5×5 k-mesh): 31 s on 4 vCPUs (AMD EPYC).", "Our DFT code, r²SCAN DFPT Γ-point phonons with their ground state (5 atoms, 5×5×5 k-mesh): 1.7 min on 4 vCPUs (AMD EPYC).", "pydefect, finite-size charge corrections, 7 runs: 2 to 3 s each on 4 vCPUs, summing to 15 s.", "Its runs, timed or not, include those on the perfect crystal, and the semilocal search for the defect's structures."]}}